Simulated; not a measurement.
{"formula": "Li2SrZn2Ge2", "space_group": "R-3m", "property": "plasma frequency and Fermi velocity", "method": {"name": "r²SCAN", "program": "The DFT code and BoltzTraP2 26.3.1", "known_error": "In our tests on 28 metals, its plasma frequencies missed the measured ones by 13% in the median and were mostly too high, most of all in the magnets Fe and FeSn, at 1.7 and 2.6 times the measured."}, "notes": ["BoltzTraP2 interpolated the bands from 1248 irreducible k-points. The sums over the Fermi surface are at 300 K, without spin–orbit coupling. The plasma frequency is Drude's, unscreened. All electrons are taken to have one mean free path λ, which isn't calculated. Correlations that make electrons heavier are left out."], "structure": {"cell": {"a": 4.286, "c": 25.588}, "sites": [["Li", "6c", 0, 0, 0.1401], ["Sr", "3a", 0, 0, 0], ["Zn", "6c", 0, 0, 0.4293], ["Ge", "6c", 0, 0, 0.2473]], "relaxed_in": "r²SCAN", "starting_structure": "a calculated one from the Alexandria database"}, "values": {"plasma_frequency_eV": 2.71, "rms_fermi_velocity_1e5_m_per_s": 5.19, "resistivity_times_mean_free_path_1e-16_ohm_m2": 36.8, "lowest_plasma_frequency_eV": 2.04, "highest_plasma_frequency_eV": 2.98, "resistivity_times_mean_free_path_along_best_axis_1e-16_ohm_m2": 31.4, "resistivity_times_mean_free_path_along_worst_axis_1e-16_ohm_m2": 56.0}, "ground_state": {"method": "r²SCAN", "program": "dft", "energy_above_hull_meV_per_atom": 0, "magnetic_order": "none"}, "notes_on_the_results": {"notes": ["The plasma frequency is 2.98 eV in the ab plane and 2.04 along c, with a root mean square of 2.71. On their own k-mesh, these sums have 0.20 states per eV and atom at the Fermi level.", "The resistivity times λ is 31.4 × 10⁻¹⁶ Ω m² in the ab plane and 56.0 along c, with a harmonic mean of 36.8."]}, "run_times": {"this_property": ["r²SCAN single point with band energies, 2 runs (7 atoms, 392 k-points): 8 s (bands at 66 k-points) and 11 s (bands at 169 k-points) on 4 vCPUs (AMD EPYC).", "r²SCAN single point with band energies, 5 runs (7 atoms, 392 k-points): from 6 s to 9 s (both of those: bands at 320 k-points) on 16 vCPUs, summing to 38 s.", "BoltzTraP2, band interpolation and Boltzmann transport, 4 runs (7 atoms, 5 bands): from 6 s (66 irreducible k-points) to 14 s (1,248 irreducible k-points) on 4 vCPUs (AMD EPYC), summing to 32 s.", "Together these used 14 vCPU-minutes."]}}